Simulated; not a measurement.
{"formula": "Ca4O(PO4)2", "space_group": "P2_1", "property": "surface energy and band edges", "of": {"face": "(1 0 0)", "termination": "Ca, with CaO at 0.35 Å, 2 O at 0.66 Å and O at 0.77 Å beneath it as cut"}, "method": {"name": "r²SCAN on a slab, with HSE06 for the band edges that are marked so", "program": "dft", "known_error": "In our tests on ten faces, ionisation energies were on average 0.4 eV off in HSE06 and 0.8 in r²SCAN, and up to 1.1 and 1.7 too low (MgO), and seven faces' affinities 0.3 and 0.4 eV off on average, and up to 0.9 and 1.2; the surface energy is untested."}, "notes": ["The band edges are the crystal's own, and leave out the face's states in the gap.", "The cut isn't flat, but goes round some atoms.", "The cut breaks 17.8 Ca–O (2.16 to 2.61 Å) bonds per nm², for the two new faces together.", "The slab is bare and stoichiometric. A learned potential (PET-OMat) chose its cut and starting positions, from which r²SCAN relaxed it, with its middle held. A reconstruction may have been missed.", "The remaining notes are on the crystal's structure and ground state.", "The gap in r²SCAN is typically 20 to 30% too narrow, by our tests."], "caution": "Some of these results are doubtful; see the notes after them.", "values": {"surface_energy_J_per_m2": 0.91, "ionisation_energy_eV": 5.05, "electron_affinity_eV": -0.08, "ionisation_energy_hse06_eV": 5.79, "electron_affinity_hse06_eV": -0.4, "gap_at_face_eV": 3.06, "filled_surface_states_above_valence_top_eV": 0.84, "empty_surface_states_below_conduction_bottom_eV": 1.23, "tensile_surface_stress_averaged_over_directions_N_per_m": 0.7, "outer_atoms_move_out_from_slab_middle_A": {"Ca": -0.18}}, "structure": {"cell": {"a": 6.999, "b": 11.944, "c": 9.432, "beta": 90.85}, "sites": [["Ca", "2a", 0.0133, 0, 0.3628], ["Ca", "2a", 0.0324, 0.7748, 0.8935], ["Ca", "2a", 0.2301, 0.2348, 0.4683], ["Ca", "2a", 0.248, 0.5098, 0.0127], ["Ca", "2a", 0.2583, 0.0395, 0.7436], ["Ca", "2a", 0.2708, 0.7312, 0.2526], ["Ca", "2a", 0.4675, 0.2297, 0.1027], ["Ca", "2a", 0.4867, 0.9848, 0.4127], ["P", "2a", 0.2319, 0.3229, 0.7852], ["P", "2a", 0.239, 0.008, 0.0895], ["P", "2a", 0.2368, 0.4726, 0.3198], ["P", "2a", 0.2904, 0.7571, 0.6248], ["O", "2a", 0.0425, 0.2985, 0.7064], ["O", "2a", 0.0797, 0.5491, 0.2612], ["O", "2a", 0.0825, 0.958, 0.9929], ["O", "2a", 0.096, 0.6955, 0.6263], ["O", "2a", 0.1653, 0.1172, 0.1596], ["O", "2a", 0.2089, 0.4347, 0.4745], ["O", "2a", 0.2288, 0.2952, 0.9446], ["O", "2a", 0.2309, 0.0592, 0.5099], ["O", "2a", 0.2476, 0.3655, 0.227], ["O", "2a", 0.2645, 0.6932, 0.0156], ["O", "2a", 0.2705, 0.4509, 0.774], ["O", "2a", 0.2901, 0.9293, 0.2137], ["O", "2a", 0.2891, 0.8419, 0.75], ["O", "2a", 0.3276, 0.8143, 0.4835], ["O", "2a", 0.3851, 0.2528, 0.7113], ["O", "2a", 0.4137, 0.0373, -0.0014], ["O", "2a", 0.4218, 0.5406, 0.314], ["O", "2a", 0.4585, 0.6748, 0.6578]], "relaxed_in": "r²SCAN", "starting_structure": "a measured one from the Crystallography Open Database", "slab": {"atoms": 180, "thickness_A": 21.0, "surface_cell": {"a": 9.43, "b": 11.94, "gamma": 90.0}}}, "ground_state": {"method": "r²SCAN", "program": "dft", "energy_above_hull_meV_per_atom": 0, "magnetic_order": "none"}, "notes_on_the_results": {"notes": ["The lowest of the face's empty states lies only 1.15 eV under the vacuum level, and so may reach well outside the face.", "Another cut of this face gives 0.91 J/m²."]}, "run_times": {"this_property": ["The learned potential PET-OMat, first guess at the structure, which DFT may not use (60 atoms): 19 s on 4 vCPUs (AMD EPYC).", "The learned potential PET-OMat, screening and relaxations of candidate slabs, 7 runs: from 8 s (at most 128 atoms) to 19 min (at most 200 atoms, 5 faces) on 16 vCPUs, summing to 66 min.", "r²SCAN relaxation in a fixed cell, 6 runs (cell with vacuum): from 72 s (120 atoms, 4 k-points, 6 steps) to 4.6 min (180 atoms, 6 k-points, 7 steps) on 16 vCPUs (AMD EPYC), summing to 15 min.", "r²SCAN single point, 24 runs: from 21 s (60 atoms, 3×3×3 k-mesh) to 13 min (180 atoms, 32 k-points, cell with vacuum) on 16 vCPUs (AMD EPYC), summing to 77 min.", "r²SCAN single point (300 atoms, 24 k-points, cell with vacuum): 28 min on 32 vCPUs (Intel Xeon).", "r²SCAN single point with band energies, 5 runs: from 13 s (60 atoms, 8 k-points, bands at 1 k-point) to 5.6 min (180 atoms, 6 k-points, bands at 12 k-points, cell with vacuum) on 16 vCPUs (AMD EPYC), summing to 17 min.", "HSE06 single point (60 atoms, 8 k-points): 37 s on 32 vCPUs (AMD EPYC).", "HSE06 single point, 3 runs (120 atoms, 4 k-points, cell with vacuum): 3.5 to 4.7 min each on 16 vCPUs (AMD EPYC), summing to 13 min.", "Together these used 65 vCPU-hours.", "These runs were for 7 cuts of its faces together."]}}